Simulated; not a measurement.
{"formula": "LaScMg2", "space_group": "Fm-3m", "property": "relaxed structure and formation energy", "method": {"name": "r²SCAN", "program": "dft", "known_error": "On alloys and other crystals with few anions or none in our tests, it missed measured formation enthalpies by 0.05 eV per atom and volumes by 1.5% on average. Its competing phases and elements may have used any of our builds. Put on one zero, their energies agreed within 0.13 meV per atom in nine of ten, but about one magnetic run in fifty ended in another state."}, "notes": ["A learned potential took the relaxation's first steps, and DFT finished it. No distortion of lower symmetry was looked for, except any that an order of spins or orbitals brings, so the crystal may be unstable against one.", "The hull is built from a list of measured and predicted phases of these elements, in the same method. Most of those were relaxed by a learned potential and then loosely by DFT, which in a few left the potential's cell as it was.", "In our tests the cohesive energies of 22 transition metals missed by 0.4 eV per atom on average, and a compound carries its elements' errors in proportion.", "The states at the Fermi level are averaged over about 0.1 eV.", "The formation energy is relative to double hcp La, hcp Sc (ferromagnetic in r²SCAN, unlike the real metal; the moments lower that metal by about 40 meV per Sc atom) and hcp Mg.", "Our list of phases has no other structure of this formula, so none was compared."], "values": {"formation_energy_eV_per_atom": -0.066, "energy_above_hull_meV_per_atom": 47, "cohesive_energy_eV_per_atom": 2.91, "band_gap_eV": 0.0, "states_at_fermi_level_per_eV_per_atom": 1.13, "unenhanced_sommerfeld_coefficient_mJ_per_K2_per_mol_of_atoms": 2.67, "density_g_per_cm3": 3.54, "volume_Å3_per_atom": 27.25, "magnetic_order": "none", "dimensions_of_bonding": 3, "is_polar": false, "nearest_neighbours_Å": {"La–Mg": 3.28, "Sc–Mg": 3.28}, "neighbours": {"La": "8 Mg at 3.28 Å and 6 Sc at 3.79 Å", "Sc": "8 Mg at 3.28 Å and 6 La at 3.79 Å", "Mg": "4 La at 3.28 Å and 4 Sc at 3.28 Å"}, "shortest_distances_of_other_pairs_Å": {"Mg–Mg": 3.79}, "lowest_mixture_of_other_formulas": [{"formula": "LaMg2", "space_group": "Fd-3m", "share_of_atoms": 0.75, "formation_energy_eV_per_atom": -0.15, "structure_is_from": "the Materials Project"}, {"formula": "Sc", "share_of_atoms": 0.25}], "energy_above_that_mixture_meV_per_atom": 47}, "structure": {"cell": {"a": 7.583}, "sites": [["La", "4a", 0, 0, 0], ["Sc", "4b", 0.5, 0.5, 0.5], ["Mg", "8c", 0.25, 0.25, 0.25]], "relaxed_in": "r²SCAN", "before_relaxation": {"source": "a calculated one from the Alexandria database", "space_group": "Fm-3m", "cell": {"a": 7.568}, "sites": [["La", "4a", 0, 0, 0], ["Sc", "4b", 0.5, 0.5, 0.5], ["Mg", "8c", 0.25, 0.25, 0.25]]}}, "notes_on_the_results": {"notes": ["The relaxed crystal is itself among the listed phases, one built by analogy.", "No lower state came from starting with parallel or opposed spins."]}, "run_times": {"relaxation_and_ground_state": ["The learned potential PET-MAD, first guess at the structure, which DFT may not use (4 atoms): 12 s on 4 vCPUs (AMD EPYC).", "r²SCAN single point, 9 runs: from 3 s (4 atoms, 8×8×8 k-mesh, light settings) to 15 s (8 atoms, 256 k-points, spin-polarised, light settings) on 4 vCPUs, summing to 63 s.", "r²SCAN relaxation, 2 runs (4 atoms, 4 steps): 4 s (7×7×7 k-mesh) and 6 s (2,000 k-points) on 4 vCPUs (AMD EPYC).", "r²SCAN single point with band energies (4 atoms, 432 k-points, bands at 72 k-points): 5 s on 4 vCPUs (AMD EPYC).", "Together these used 6.0 vCPU-minutes."]}}